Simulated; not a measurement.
{"formula": "Sc2Pd3Si4", "space_group": "Cmce", "property": "electric field gradients and quadrupole couplings", "method": {"name": "r²SCAN", "program": "our DFT code", "known_error": "In our tests on 74 crystals, 83 quadrupole couplings of various elements lay typically 10% from the measured ones, and within 25% four times in five, though small ones can be far off."}, "notes": ["The gradients are for atoms at rest. Vzz is the tensor's principal value of largest size. A coupling is the size of eQVzz/h, for the isotope's tabulated quadrupole moment Q (Stone, IAEA, INDC(NDS)-0833, 2021). A site's number counts its element's sites in the structure's order."], "caution": "Some of these results are doubtful; see the notes after them.", "structure": {"cell": {"a": 5.457, "b": 14.5, "c": 7.065}, "sites": [["Sc", "8f", 0, 0.1003, 0.4043], ["Pd", "4a", 0, 0, 0], ["Pd", "8e", 0.25, 0.2671, 0.25], ["Si", "8e", 0.25, 0.4351, 0.25], ["Si", "8f", 0, 0.1747, 0.025]], "relaxed_in": "r²SCAN", "starting_structure": "a calculated one from the Alexandria database"}, "values": {"sites": {"Sc": {"Vzz_1e21_V_per_m2": -2.54, "asymmetry": 0.83, "Vzz_axis": "at 39° to its shortest bond (to Si)", "isotope": "45Sc", "quadrupole_coupling_size_MHz": 13.5, "highest_NQR_line_MHz": 2.68}, "Pd1": {"Vzz_1e21_V_per_m2": -2.89, "asymmetry": 0.32, "isotope": "105Pd", "quadrupole_coupling_size_MHz": 46.1, "highest_NQR_line_MHz": 13.5}, "Pd2": {"Vzz_1e21_V_per_m2": 3.93, "asymmetry": 0.54, "isotope": "105Pd", "quadrupole_coupling_size_MHz": 62.8, "highest_NQR_line_MHz": 17.9}, "Si1": {"Vzz_1e21_V_per_m2": 3.4, "asymmetry": 0.25}, "Si2": {"Vzz_1e21_V_per_m2": -1.73, "asymmetry": 0.53}}}, "ground_state": {"method": "r²SCAN", "program": "our DFT code", "energy_above_hull_meV_per_atom": 72, "magnetic_order": "none"}, "notes_on_the_results": {"notes": ["The gradient at Pd1 and Pd2 is what is left of large parts that cancel. In our repeats of gradients over 0.3 × 10²¹ V/m² that passed our other checks, our DFT code's and VASP's sizes differed by over a quarter at 3 of 36 sites of Pd and 12 of 55 of Pt.", "At Pd1, Pd2, Si1 and Si2, a coarser mesh of k-points may change the gradient by up to a quarter, or by 0.04 × 10²¹ V/m² where it is small.", "Where the asymmetry is near 1, Vzz's sign and axis say little."]}, "run_times": {"this_property": ["Our DFT code, r²SCAN single point with electric field gradients, 2 runs (18 atoms): 13 s (320 k-points) and 15 s (756 k-points) on 16 vCPUs."]}}